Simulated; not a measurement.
{"formula": "Ba2BiRuO6", "space_group": "Fm-3m", "property": "relaxed structure and formation energy", "method": {"name": "r²SCAN", "program": "dft", "known_error": "On oxides and halides in our tests, it missed measured formation enthalpies by 0.07 eV per atom and volumes by 1% on average. Its competing phases and elements may have used one too. Put on one zero, their energies agreed within 0.13 meV per atom in nine of ten, but about one magnetic run in fifty ended in another state."}, "notes": ["A learned potential took the relaxation's first steps, and DFT finished it. No distortion of lower symmetry was looked for, except any that an order of spins or orbitals brings, so the crystal may be unstable against one.", "The values with spin–orbit coupling rest on a further run, with no atom moved and the spins started along c. All the others leave it out. In our tests on four compounds of Pb, formation energies lay 0.12 eV per atom below measured enthalpies on average without the coupling, and 0.03 below with it.", "The hull is built from a list of measured and predicted phases of these elements, in the same method. Most of those were relaxed by a learned potential and then loosely by DFT, which in a few left the potential's cell as it was.", "In our tests the cohesive energies of 22 transition metals missed by 0.4 eV per atom on average, and a compound carries its elements' errors in proportion.", "Without spin–orbit coupling, which lowers free atoms of Tl, Pb, Bi and Po, the cohesive energy is too high.", "The formation energy is relative to bcc Ba, rhombohedral Bi, hcp Ru and O₂ molecules.", "Its gap is called direct or indirect in the zone of the magnetic cell, which is twice as large as the crystal's primitive cell and folds its bands.", "With spin–orbit coupling a gap in r²SCAN is usually too narrow, so it needn't be nearer the real one than the gap without.", "The magnetic orders were compared without spin–orbit coupling, which is strong on Ru, and can change which is lowest.", "r²SCAN can choose the wrong magnetic order, or give one to a crystal that really has none."], "caution": "Some of these results are doubtful; see the notes after them.", "values": {"formation_energy_eV_per_atom": -2.043, "energy_above_hull_meV_per_atom": 0, "cohesive_energy_eV_per_atom": 5.01, "band_gap_eV": 0.82, "gap_is_direct": false, "least_direct_gap_eV": 0.86, "density_g_per_cm3": 7.4, "volume_Å3_per_atom": 15.28, "magnetic_order": "antiferromagnetic", "kind_of_order_is_decided_in_this_method": true, "net_moment_μB_per_formula_unit": 0.0, "formation_energy_with_spin_orbit_eV_per_atom": -1.991, "band_gap_with_spin_orbit_eV": 0.7, "dimensions_of_bonding": 3, "is_polar": false, "nearest_neighbours_Å": {"Ru–O": 1.96, "Bi–O": 2.28, "Ba–O": 3.0}, "neighbours": {"Ba": "12 O at 3.00 Å [BaO₁₂ cuboctahedron]", "Bi": "6 O at 2.28 Å [BiO₆ octahedron]", "Ru": "6 O at 1.96 Å [RuO₆ octahedron]", "O": "1 Ru at 1.96 Å, 1 Bi at 2.28 Å (Ru–O–Bi 180°) and 4 Ba at 3.00 Å"}, "shortest_distances_of_other_pairs_Å": {"Ba–Bi": 3.67, "Ba–Ru": 3.67}, "lowest_mixture_of_other_formulas": [{"formula": "BaBi2O4", "space_group": "C2/m", "share_of_atoms": 0.35, "formation_energy_eV_per_atom": -1.831, "structure_is_by_analogy": true}, {"formula": "Ba5Ru3O12", "space_group": "Pnma", "share_of_atoms": 0.333, "formation_energy_eV_per_atom": -2.221, "structure_is_by_analogy": true}, {"formula": "Ba4Ru3O12", "space_group": "R-3m", "share_of_atoms": 0.317, "formation_energy_eV_per_atom": -2.063, "structure_is_from": "our own calculations"}], "energy_above_that_mixture_meV_per_atom": -8}, "measured": ["Measured on Ba2BiRuO6 (Cmcm): volume 15.85 Å³/atom (293 K, diffraction)."], "structure": {"cell": {"a": 8.487}, "sites": [["Ba", "8c", 0.25, 0.25, 0.25], ["Bi", "4a", 0, 0, 0], ["Ru", "4b", 0.5, 0.5, 0.5], ["O", "24e", 0.2691, 0, 0]], "relaxed_in": "r²SCAN", "before_relaxation": {"source": "a calculated one from the Alexandria database", "space_group": "Fm-3m", "cell": {"a": 8.585}, "sites": [["Ba", "8c", 0.25, 0.25, 0.25], ["Bi", "4a", 0, 0, 0], ["Ru", "4b", 0.5, 0.5, 0.5], ["O", "24e", 0.2683, 0, 0]]}}, "notes_on_the_results": {"notes": ["Through its 12 O, Ba shares faces with 6 Ba, 4 Bi and 4 Ru, and corners with 12 Ba. Through its 6 O, Bi shares faces with 8 Ba, and corners with 6 Ru. Through its 6 O, Ru shares faces with 8 Ba, and corners with 6 Bi.", "Another structure of this formula, one from our own calculations in space group R-3, lies 3 meV per atom below the crystal, which counts as a tie, and has nearly the same volume.", "Another structure of this formula, one from the Materials Project in space group P6_3/mmc, lies 23 meV per atom above the crystal.", "Spin–orbit coupling changes the gap by at most a third, and on average narrows the direct gaps by under a third of the least one, so the bands are taken not to be inverted by it.", "Without a U, the gap in r²SCAN of a compound with moments on an open d shell can be several times too narrow."]}, "run_times": {"relaxation_and_ground_state": ["The learned potential PET-MAD, first guess at the structure, which DFT may not use (10 atoms): 12 s on 4 vCPUs (AMD EPYC).", "r²SCAN single point, 9 runs: from 5 s (10 atoms, 5×5×5 k-mesh, light settings) to 27 s (20 atoms, 108 k-points, spin-polarised) on 4 vCPUs (AMD EPYC), summing to 1.9 min.", "r²SCAN relaxation (10 atoms, 5×5×5 k-mesh, spin-polarised, 5 steps): 16 s on 4 vCPUs (AMD EPYC).", "r²SCAN single point with band energies, 2 runs (20 atoms, 108 k-points, spin-polarised): 10 s (bands at 15 k-points) and 28 s (bands at 67 k-points) on 16 vCPUs (AMD EPYC).", "r²SCAN single point with band energies (20 atoms, 36 k-points, bands at 10 k-points, spin-polarised): 20 s on 4 vCPUs (AMD EPYC).", "r²SCAN+SOC single point with band energies, 2 runs (20 atoms, 36 k-points): 62 s (bands at 10 k-points) and 3.4 min (with a search for the band edges over many further k-points) on 16 vCPUs (AMD EPYC).", "Together these used 92 vCPU-minutes."]}}